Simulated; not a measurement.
{"material": "amorphous SiO₂/largely crystalline HfO₂ with an oxide layer of 75% Gd and 25% V", "family": "dipole layers between amorphous silica and largely crystalline hafnia", "design": {"dopant": "V", "codopant": "Gd", "share": 75}, "added_cations_1e14_per_cm2": {"Gd": 5.44, "V": 1.81}, "method": "Learned potentials made this structure. NEP89 quenched the two films, and PET-MAD relaxed them, and then, with every mass set to 25 u, melted the middle of the stack at 5000 K, held it at 3200 K for 4.5 ps, cooled it to 1400 K in 9 ps and then to 100 K, and relaxed it. r²SCAN in VASP at 420 eV (PAW, Γ point, dipole correction) then relaxed it for up to 12 steps, towards 0.12 eV/Å. Atoms tagged 0 stayed where the potentials put them, and those tagged 2 moved as one body. A threshold shift is the vacuum step of a blank, which is the same stack with a layer of HfO₂, less this stack's. The learned potential is poor for open 4f shells, so it melted Y in place of Gd, and only the DFT relaxation tells the two apart. There Gd is trivalent, with its 4f electrons held in the core, so their levels are left out of the gap. Our DFT code has no PAW file of Eu, Gd or Yb with 4f in the core, so VASP calculated these cells. The undoped ones are our DFT code's.", "check_against_measurements": "This method missed its check: for six elements, differences between mean shifts were 0.32 V off, where 0.25 was allowed and predicting no change gives 0.44. That supports a large change's direction, and not its size. The other quantities are unchecked. Measured with Gd alone, in other stacks: about −0.35 V from a cap of unknown dose, though +0.11 V without the gate's silicon overlayer (Caraveo-Frescas et al., Applied Physics Letters, 2012). No measured shift was compared for V.", "limits": "There is no silicon channel, gate metal or fixed charge, and the layer was put at the interface by hand. The potentials have no explicit long-range electrostatics. PET-MAD's energies favour large dipoles more than r²SCAN's do, so it probably exaggerates differences between layers. The slab's free faces can set its gap. The melt's height is fixed by an assumed volume for each oxide, which the added thickness mostly repeats.", "note": "This is one small glass. Its step scatters from glass to glass by 0.6 to 1.2 V, depending on the layer, so only the mean of many is a prediction. A state's shares are of its weight inside VASP's PAW spheres, and another division would give other shares.", "zero_of_the_shifts": "The blank only adds HfO₂ to HfO₂, which should shift nothing, yet its vacuum step lies 0.26 ± 0.05 V from that of the stack with no layer, for an unknown cause. So the zero of these shifts is unsure by about that much, and those from the blank were mostly more negative than the measured ones.", "threshold_shift_of_all_cells_V": {"mean": -0.349, "standard_error": 0.066, "cells": 128, "mean_from_the_stack_with_no_layer": -0.084}, "r2SCAN": {"vacuum_step_hafnia_less_silica_eV": -2.719, "slab_gap_eV": 0.523, "highest_filled_state_shares": {"Si": 0.01, "O": 0.98, "Hf": 0.0, "V": 0.0, "Gd": 0.01}, "lowest_empty_state_shares": {"Si": 0.0, "O": 0.15, "Hf": 0.04, "V": 0.79, "Gd": 0.01}, "threshold_shift_V": 0.806, "largest_force_left_eV_per_angstrom": 0.137, "dopants": {"Gd": {"effective_coordination_number": 5.36, "oxygen_bond_angstrom": 2.288, "share_of_its_oxygens_on_Si": 0.65, "share_of_its_oxygens_on_Hf": 0.52}, "V": {"effective_coordination_number": 3.81, "oxygen_bond_angstrom": 1.758, "share_of_its_oxygens_on_Si": 0.11, "share_of_its_oxygens_on_Hf": 0.67}}, "Si_O_Si_bridges": 39, "oxygens_on_one_Si": 18, "O_O_bonds": 0}, "structure_from_the_learned_potentials": {"cell_angstrom": [10.5, 10.5, 30.0], "elements": "Si Si O O O O Si Si O Si Si Si O O Si O O O O O Si Si Si O Si Si O O Si Si O Si O O O O O Si Si O O O O O O O O O O O Si O Si O O O Si O O O Si O O O O O O O O Si Si O O O O O O O O Hf Hf O Hf Hf O O Hf O O Hf Hf O O O Hf O O O O O O O Hf O O Hf Hf Hf Hf O O Hf Hf O O O Hf Hf O O O O O O Hf O O Hf Hf O O O O Hf O O Hf O O O Hf O Hf O O O O O V O Gd Gd Gd O O O O V O Gd Gd O Gd O O O", "tags": "0101000101110111110101010110000011101111000110111011010110100001100110101222221122222221122112121212111111122221122122211121221212122111112211111111111111111111111111", "positions_angstrom": [[0.085, 1.847, 6.53], [1.191, 8.349, 9.689], [5.733, 1.923, 9.192], [0.426, 1.428, 11.781], [9.48, 2.924, 5.899], [9.494, 8.159, 6.47], [8.336, 3.964, 6.525], [1.67, 0.346, 11.693], [6.788, 7.422, 6.24], [3.043, 2.888, 11.356], [6.935, 1.09, 9.993], [3.188, 9.438, 13.774], [6.843, 3.628, 5.951], [3.653, 3.477, 12.773], [4.646, 7.512, 11.617], [2.993, 1.288, 11.426], [6.17, 7.331, 12.253], [10.354, 6.174, 14.764], [8.656, 5.58, 6.421], [8.802, 9.178, 12.009], [0.212, 9.227, 6.821], [0.165, 3.073, 11.648], [4.4, 2.756, 8.797], [10.263, 4.041, 12.891], [8.275, 7.118, 6.902], [8.497, 9.482, 13.493], [1.706, 9.662, 10.606], [4.267, 8.167, 5.458], [3.259, 9.254, 6.209], [3.869, 7.798, 8.577], [1.657, 8.867, 6.097], [5.261, 3.991, 6.212], [8.942, 1.871, 13.709], [7.713, 8.22, 14.302], [3.984, 6.04, 11.929], [4.216, 2.88, 5.587], [3.838, 8.623, 12.498], [7.251, 1.206, 17.183], [6.546, 7.196, 13.824], [2.872, 7.98, 18.836], [1.594, 2.156, 5.981], [10.28, 0.24, 6.334], [2.362, 7.375, 9.005], [4.664, 7.825, 10.038], [1.872, 10.227, 13.201], [8.092, 7.309, 8.522], [8.402, 1.417, 9.312], [3.854, 3.449, 10.118], [7.155, 1.634, 11.53], [3.715, 9.208, 7.779], [7.454, 1.672, 13.126], [0.964, 3.759, 15.167], [5.203, 6.975, 6.138], [4.151, 5.155, 14.528], [8.313, 3.641, 8.106], [7.226, 0.062, 13.718], [0.512, 4.903, 14.059], [0.012, 2.103, 8.131], [0.02, 7.627, 10.42], [4.516, 6.73, 7.577], [3.172, 1.799, 6.258], [5.078, 5.465, 5.512], [3.427, 1.845, 7.869], [1.904, 5.518, 13.401], [9.709, 3.412, 10.402], [3.462, 0.288, 5.701], [4.916, 3.97, 7.824], [6.356, 2.644, 13.727], [6.811, 10.018, 9.906], [9.313, 2.744, 9.0], [3.404, 5.076, 13.069], [0.502, 9.185, 8.439], [6.523, 1.671, 18.555], [4.311, 4.303, 22.729], [1.835, 2.548, 24.486], [4.644, 6.053, 24.54], [9.893, 2.545, 24.541], [1.835, 6.05, 24.487], [5.13, 7.49, 19.677], [9.282, 6.105, 18.859], [3.201, 9.55, 23.014], [7.084, 9.551, 24.485], [5.789, 7.799, 24.115], [0.537, 4.295, 24.116], [4.311, 0.801, 22.73], [1.783, 7.8, 22.528], [0.536, 7.796, 24.115], [0.288, 6.23, 20.387], [7.687, 10.115, 17.118], [0.539, 0.796, 24.116], [8.452, 9.548, 23.013], [2.803, 4.241, 18.939], [8.324, 2.575, 20.915], [9.563, 0.797, 22.728], [1.764, 3.862, 17.039], [7.034, 7.796, 22.528], [8.92, 0.787, 19.172], [1.835, 9.548, 24.486], [8.163, 7.902, 18.909], [7.085, 6.051, 24.488], [10.374, 7.521, 17.823], [0.519, 9.579, 19.894], [6.946, 4.117, 20.451], [5.204, 6.374, 16.999], [0.038, 10.019, 16.869], [1.581, 7.877, 20.399], [1.446, 4.367, 20.384], [3.2, 6.052, 23.014], [5.786, 0.799, 24.116], [4.643, 9.549, 24.54], [7.081, 2.548, 24.485], [3.725, 6.747, 15.625], [9.49, 9.466, 18.401], [9.894, 6.046, 24.538], [1.784, 4.299, 22.53], [2.881, 6.055, 20.752], [8.45, 2.546, 23.014], [8.451, 6.047, 23.013], [4.641, 2.552, 24.542], [4.768, 9.261, 17.518], [2.951, 2.48, 20.873], [2.9, 9.475, 20.957], [9.561, 4.295, 22.73], [0.29, 4.538, 18.516], [3.201, 2.551, 23.013], [7.033, 0.798, 22.529], [0.552, 2.445, 20.168], [5.786, 4.3, 24.117], [9.618, 2.646, 18.681], [7.031, 4.3, 22.53], [7.881, 6.09, 20.749], [1.784, 0.801, 22.529], [9.562, 7.798, 22.726], [6.909, 7.988, 20.438], [5.781, 2.46, 20.74], [3.467, 2.905, 16.818], [7.17, 0.913, 20.406], [5.261, 7.777, 14.674], [4.312, 7.801, 22.727], [9.893, 9.546, 24.54], [1.834, 0.776, 20.434], [8.333, 4.214, 18.973], [3.947, 6.05, 18.841], [8.084, 9.578, 20.953], [0.622, 2.235, 17.358], [2.589, 5.92, 16.998], [6.885, 5.771, 14.502], [6.027, 1.264, 16.125], [6.658, 5.481, 16.264], [9.75, 9.72, 14.484], [6.044, 9.7, 15.523], [4.746, 2.602, 14.981], [0.301, 8.105, 15.673], [8.564, 2.11, 16.85], [5.676, 9.852, 20.018], [2.566, 8.313, 14.899], [8.051, 5.909, 17.064], [4.229, 9.343, 19.066], [6.266, 3.916, 16.419], [10.125, 1.312, 15.433], [8.638, 8.787, 9.908], [1.631, 3.615, 11.221], [4.392, 2.574, 19.015], [4.181, 10.482, 14.5], [3.325, 0.457, 19.008], [5.38, 4.702, 19.306]]}, "structure_after_r2SCAN": {"cell_angstrom": [10.5, 10.5, 30.0], "elements": "Si Si O O O O Si Si O Si Si Si O O Si O O O O O Si Si Si O Si Si O O Si Si O Si O O O O O Si Si O O O O O O O O O O O Si O Si O O O Si O O O Si O O O O O O O O Si Si O O O O O O O O Hf Hf O Hf Hf O O Hf O O Hf Hf O O O Hf O O O O O O O Hf O O Hf Hf Hf Hf O O Hf Hf O O O Hf Hf O O O O O O Hf O O Hf Hf O O O O Hf O O Hf O O O Hf O Hf O O O O O V O Gd Gd Gd O O O O V O Gd Gd O Gd O O O", "tags": "0101000101110111110101010110000011101111000110111011010110100001100110101222221122222221122112121212111111122221122122211121221212122111112211111111111111111111111111", "positions_angstrom": [[0.085, 1.847, 6.53], [1.181, 8.326, 9.68], [5.733, 1.923, 9.192], [0.319, 1.442, 11.774], [9.48, 2.924, 5.899], [9.494, 8.159, 6.47], [8.336, 3.964, 6.525], [1.558, 0.35, 11.664], [6.788, 7.422, 6.24], [2.946, 2.883, 11.314], [6.919, 1.077, 9.962], [3.023, 9.425, 13.742], [6.843, 3.628, 5.951], [3.491, 3.483, 12.75], [4.524, 7.501, 11.61], [2.89, 1.287, 11.427], [6.019, 7.274, 12.273], [10.154, 6.144, 14.779], [8.656, 5.58, 6.421], [8.663, 9.091, 12.008], [0.212, 9.227, 6.821], [0.075, 3.09, 11.628], [4.4, 2.756, 8.797], [10.161, 4.044, 12.869], [8.275, 7.118, 6.902], [8.323, 9.442, 13.472], [1.644, 9.672, 10.588], [4.267, 8.167, 5.458], [3.259, 9.254, 6.209], [3.869, 7.798, 8.577], [1.657, 8.867, 6.097], [5.261, 3.991, 6.212], [8.741, 1.924, 13.731], [7.525, 8.2, 14.308], [3.804, 6.053, 11.922], [4.216, 2.88, 5.587], [3.718, 8.619, 12.496], [7.026, 1.258, 17.155], [6.382, 7.141, 13.832], [2.572, 8.039, 18.791], [1.594, 2.156, 5.981], [10.28, 0.24, 6.334], [2.362, 7.375, 9.005], [4.622, 7.837, 10.051], [1.715, 10.225, 13.176], [8.092, 7.309, 8.522], [8.416, 1.402, 9.33], [3.815, 3.428, 10.116], [7.093, 1.616, 11.505], [3.715, 9.208, 7.779], [7.284, 1.664, 13.101], [0.78, 3.738, 15.158], [5.203, 6.975, 6.138], [4.002, 5.121, 14.517], [8.313, 3.641, 8.106], [7.074, 0.047, 13.682], [0.349, 4.902, 14.062], [0.012, 2.103, 8.131], [0.031, 7.593, 10.431], [4.516, 6.73, 7.577], [3.172, 1.799, 6.258], [5.078, 5.465, 5.512], [3.427, 1.845, 7.869], [1.765, 5.531, 13.465], [9.629, 3.449, 10.396], [3.462, 0.288, 5.701], [4.916, 3.97, 7.824], [6.125, 2.588, 13.671], [6.778, 10.008, 9.852], [9.313, 2.744, 9.0], [3.25, 5.074, 13.053], [0.502, 9.185, 8.439], [6.293, 1.722, 18.526], [3.968, 4.374, 22.677], [1.491, 2.619, 24.435], [4.3, 6.124, 24.489], [9.55, 2.617, 24.489], [1.492, 6.121, 24.435], [4.826, 7.573, 19.631], [8.987, 6.172, 18.851], [2.858, 9.621, 22.962], [6.74, 9.622, 24.433], [5.445, 7.87, 24.063], [0.194, 4.366, 24.064], [3.968, 0.872, 22.678], [1.44, 7.872, 22.476], [0.193, 7.867, 24.063], [-0.004, 6.305, 20.363], [7.481, 10.163, 17.126], [0.196, 0.867, 24.064], [8.108, 9.62, 22.962], [2.514, 4.32, 18.919], [8.027, 2.644, 20.885], [9.22, 0.868, 22.677], [1.513, 3.919, 17.037], [6.69, 7.867, 22.476], [8.681, 0.85, 19.176], [1.491, 9.619, 24.435], [7.888, 7.964, 18.908], [6.742, 6.122, 24.436], [10.092, 7.578, 17.835], [0.241, 9.646, 19.866], [6.652, 4.188, 20.411], [4.903, 6.365, 16.991], [-0.186, 10.061, 16.888], [1.287, 7.952, 20.356], [1.138, 4.461, 20.34], [2.857, 6.123, 22.962], [5.443, 0.87, 24.064], [4.3, 9.62, 24.488], [6.738, 2.619, 24.434], [3.484, 6.708, 15.559], [9.218, 9.527, 18.374], [9.551, 6.118, 24.486], [1.44, 4.37, 22.479], [2.574, 6.136, 20.718], [8.107, 2.617, 22.963], [8.108, 6.118, 22.961], [4.298, 2.624, 24.49], [4.494, 9.331, 17.468], [2.66, 2.52, 20.838], [2.592, 9.542, 20.924], [9.218, 4.366, 22.678], [-0.002, 4.608, 18.497], [2.858, 2.622, 22.962], [6.69, 0.869, 22.477], [0.264, 2.538, 20.168], [5.443, 4.371, 24.065], [9.345, 2.714, 18.672], [6.688, 4.372, 22.479], [7.576, 6.16, 20.728], [1.44, 0.872, 22.477], [9.219, 7.869, 22.674], [6.606, 8.067, 20.395], [5.518, 2.524, 20.693], [3.208, 2.973, 16.797], [6.9, 0.978, 20.362], [5.08, 7.696, 14.687], [3.969, 7.872, 22.675], [9.55, 9.618, 24.488], [1.526, 0.851, 20.389], [8.054, 4.282, 18.963], [3.661, 6.116, 18.809], [7.78, 9.643, 20.922], [0.398, 2.3, 17.419], [2.301, 5.972, 16.942], [6.716, 5.711, 14.506], [5.811, 1.272, 16.098], [6.388, 5.48, 16.262], [9.553, 9.729, 14.486], [5.868, 9.676, 15.497], [4.473, 2.536, 14.91], [0.119, 8.113, 15.673], [8.347, 2.155, 16.846], [5.408, 9.916, 19.969], [2.398, 8.319, 14.865], [7.775, 5.975, 17.068], [3.934, 9.393, 19.022], [6.02, 3.901, 16.464], [9.963, 1.359, 15.418], [8.67, 8.841, 9.84], [1.538, 3.618, 11.178], [4.115, 2.618, 18.958], [3.995, 10.487, 14.48], [3.007, 0.505, 18.974], [5.082, 4.791, 19.31]]}, "run_times": ["melt and quench of 2 cells with the learned potential PET-MAD, 64 runs (166 atoms): 2,123 to 7,068 s each on 4 vCPUs (AMD EPYC, Intel Xeon).", "r²SCAN relaxation in VASP, 128 runs (166 atoms): 1,186 to 7,533 s each on 16 vCPUs (AMD EPYC, Intel Xeon).", "HSE06 single point in VASP, 4 runs (166 atoms): 1,596 to 2,105 s each on 16 vCPUs (AMD EPYC)."]}